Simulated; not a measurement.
{"formula": "AgIn5S8", "space_group": "F-43m", "property": "point defect", "of": {"defect": "Sr on Ag's site"}, "method": {"name": "HSE06 supercell at one k-point, with the atoms held where r²SCAN left them after a search in PBEsol, and corrected for its size", "program": "VASP 6.6.1, with our DFT code for the band gap and the permittivities, and pydefect 0.10.1 for the correction"}, "notes": ["Only the nearest neighbours are listed, so longer bonds may be left out.", "A shallow level's depth isn't the hybrid's own, since the model takes its mass and permittivity from the study in r²SCAN.", "The remaining notes are on the crystal's structure and ground state.", "r²SCAN puts Cu's and Ag's filled d levels too high, so such a compound's gap is typically 0.6 to 1.1 eV too narrow, and can close."], "caution": "Some of these results are doubtful; see the notes after them.", "structure": {"cell": {"a": 10.882}, "sites": [["Ag", "4a", 0, 0, 0], ["In", "4c", 0.25, 0.25, 0.25], ["In", "16e", 0.6309, 0.6309, 0.6309], ["S", "16e", 0.3839, 0.3839, 0.3839], ["S", "16e", 0.8676, 0.8676, 0.8676]], "relaxed_in": "r²SCAN", "starting_structure": "a calculated one from the Materials Project"}, "values": {"host_band_gap_eV": 0.95, "stable_charges": [1, 0], "transition_levels": [{"charges": "+1/0", "above_valence_band_eV": 0.94, "below_conduction_band_eV": 0.01, "kind": "shallow donor"}]}, "ground_state": {"method": "r²SCAN", "program": "our DFT code", "energy_above_hull_meV_per_atom": 0, "magnetic_order": "none"}, "notes_on_the_results": {"notes": ["Charges from +1 to −1 were calculated, in a supercell of 56 atoms whose images lie 10.9 Å apart. There, at one mean-value k-point, away from Γ, VASP relaxed ten defect structures with PBEsol, and then, with r²SCAN, the best at each charge that the defect held. A relaxation stops, often at its first step in the second functional, once it is predicted to gain under 4 meV more in the first or 8 meV in the second, and that gain is counted. One that runs out of steps may have up to 50 meV left. The size correction (after Kumagai and Oba) uses a static permittivity of 12.8, from our DFT code's perturbation theory with r²SCAN. That functional gives this crystal a direct gap of only 0.51 eV, so the permittivity is a rough one, from a coarse k-mesh that avoids the points of high symmetry.", "VASP then ran HSE06 on two of the defect's structures and on the perfect cell, with the atoms held. Those are the states that were stable in r²SCAN or might become so, and the hybrid hasn't tested any other charge. The valence-band top is the perfect cell's highest level, moved by r²SCAN's step from its k-point to the true top, and the gap of 0.9 eV is HSE06's by our DFT code.", "As the Fermi level rises through the gap, the defect's charge goes from +1 to 0. (+1/0) is shallow: no deeper state of its electron was found, and a hydrogen-like model with a calculated band mass of 0.14 free-electron masses binds it by roughly 0.011 eV. No negative state was found to be stable in the gap.", "Counting from the valence-band top, the study from r²SCAN's energies, in the same gap, has (+1/0) shallow, about 0.011 eV from the conduction-band bottom by a hydrogen-like model.", "At a charge of +1, it has 4 S at 2.69 Å, where Ag had 4 S at 2.50 Å.", "In HSE06 some of the charge is in a band at a charge of 0, so that state is left out.", "At a charge of −1 the extra electrons spread widely from each of the search's usual starting structures that settled in PBEsol, whose conduction band lies too low. So four distorted starting structures were relaxed again at a k-point where that band lies 0.77 eV higher. None gave a settled structure with those electrons localised in the gap. A DX centre isn't ruled out.", "These further numbers aren't settled. A state at a charge of 0 isn't counted, since some of the charge is in a band. If it is counted, then by HSE06's own states, at +1 and 0, (+1/0) lies 0.67 eV inside the conduction band. The energy of so spread an electron depends on the cell. At its one k-point, the perfect crystal's lowest empty level lies 0.97 eV above the conduction-band bottom, and the electron gains up to 0.10 eV by exchange with itself.", "The remaining notes are on the crystal's structure and ground state.", "Learned potentials relaxed some other structures of this formula and put them higher, and DFT didn't calculate them, so one may still be lower."], "on_the_method": {"known_error": "Twenty donors' levels were 0.13 eV from measured ones on average, but the eight deeper than 0.1 eV were 0.3 off and the worst 1.2."}}, "run_times": {"this_property": ["Our DFT code, r²SCAN single point (14 atoms, 3×3×3 k-mesh): 5 s on 4 vCPUs (AMD EPYC 9R45).", "Our DFT code, HSE06 single point with band energies (14 atoms, 4×4×4 k-mesh, bands at 1 k-point): 77 s on 16 vCPUs (Intel Xeon).", "Our DFT code, HSE06 single point (14 atoms, 4×4×4 k-mesh): 43 s on 16 vCPUs (Intel Xeon).", "Our DFT code, r²SCAN single point with band energies (14 atoms, 4×4×4 k-mesh, bands at 4 k-points): 20 s on 4 vCPUs (Intel Xeon).", "Our DFT code, r²SCAN DFPT permittivity and Born charges with their ground state (14 atoms, 3×3×3 k-mesh): 5.4 min on 4 vCPUs (Intel Xeon).", "Our DFT code, r²SCAN DFPT Γ-point phonons with their ground state (14 atoms, 3×3×3 k-mesh): 10 min on 16 vCPUs (Intel Xeon).", "pydefect, finite-size charge corrections, 10 runs: 2 to 3 s each on 4 vCPUs (Intel Xeon), summing to 21 s.", "Its runs, timed or not, include those on the perfect crystal, and the semilocal search for the defect's structures."]}}